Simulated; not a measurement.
{"formula": "Sr2CaBiP", "space_group": "P4/mmm", "property": "band gap under pressure", "method": {"name": "r²SCAN+rVV10, from cells of slightly less and more volume with the shape and atoms relaxed, at 0 K", "program": "dft", "known_error": "In our tests of r²SCAN on nine mostly stiff crystals without moments, the gap's dE/d ln V was on average 1.0 eV from the measured one and its dE/dP 7 meV per GPa, though a soft crystal's error per GPa can be many times that."}, "notes": ["The remaining notes are on the crystal's structure and ground state.", "Without spin–orbit coupling, the gap in r²SCAN+rVV10 of a compound of Pb, Bi or Po can be far wider than the real one, as it is in PbTe and Bi₂Te₃.", "With spin–orbit coupling a gap in r²SCAN+rVV10 is usually too narrow, so it needn't be nearer the real one than the gap without."], "caution": "Some of these results are doubtful; see the notes after them.", "values": {"gap_slope_with_pressure_meV_per_GPa": 50.7, "gap_slope_with_log_volume_eV": -1.83, "least_direct_gap_slope_with_log_volume_eV": -1.83, "hydrostatic_bulk_modulus_GPa": 36.1}, "structure": {"cell": {"a": 5.731, "c": 5.4}, "sites": [["Sr", "2e", 0, 0.5, 0.5], ["Ca", "1a", 0, 0, 0], ["Bi", "1c", 0.5, 0.5, 0], ["P", "1b", 0, 0, 0.5]], "relaxed_in": "r²SCAN+rVV10", "starting_structure": "a calculated one from the Alexandria database"}, "ground_state": {"method": "r²SCAN+rVV10", "program": "dft", "energy_above_hull_meV_per_atom": 119, "band_gap_eV": 0.3, "band_gap_with_spin_orbit_eV": 0.0, "magnetic_order": "none"}, "notes_on_the_results": {"notes": ["With 1% less and more volume (steps of 0.01 in ln V), and the shape and atoms relaxed, the pressure changes by +0.37 and −0.35 GPa, which is a bulk modulus of 36.1 GPa. Each 1% of volume changes a by 0.34% and c by 0.32%.", "The r²SCAN+rVV10 gap changes by +18 meV when squeezed and by −19 meV when stretched, so dE/d ln V is −1.83 eV and dE/dP is 50.7 meV per GPa.", "The gap stays direct, so the least direct gap has nearly the same slope.", "Spin–orbit coupling closes the gap in r²SCAN+rVV10, so these values, which leave it out, may be far off."]}, "run_times": {"this_property": ["r²SCAN+rVV10 relaxation in a fixed cell, 5 runs (5 atoms, 250 k-points, 1 step): 12 to 14 s each on 4 vCPUs (Intel Xeon), summing to 65 s.", "r²SCAN+rVV10 single point with band energies, 3 runs (5 atoms, 128 k-points): from 7 s (bands at 34 k-points) to 8 s (bands at 30 k-points) on 4 vCPUs (AMD EPYC), summing to 23 s.", "Together these used 5.9 vCPU-minutes."]}}